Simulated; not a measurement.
{"formula": "ZnMn3O7", "space_group": "R-3", "property": "lattice thermal conductivity", "of": {"temperature_K": 300}, "method": {"name": "the phonons' Boltzmann equation with three-phonon, four-phonon and isotope scattering but none by spins, and wave-like tunnelling between branches, on forces from r²SCAN+U", "program": "The DFT code, phono3py 4.13 and FourPhonon 1.3, with our own scripts for the force constants", "known_error": "In our test of r²SCAN near 300 K on 44 crystals that are bonded in three dimensions, it lay typically 13% above single crystals' measured values and 50% above polycrystals', and one in ten was off by a factor of 2. None of those was a metal or a magnet, or held hydrogen."}, "notes": ["The crystal is taken as perfectly ordered, and any mixing of its elements on one kind of site, as in a solid solution, would usually lower the conductivity, and greatly if their masses differ widely.", "The conductivity is a mean over directions, for the perfect lattice as it is at 0 K, whether or not that survives to this temperature.", "The force constants were fitted to the forces in 64 randomly displaced supercells, with Born charges found by perturbation theory with PBEsol+U, on the crystal as relaxed in that, with a U of 3.9 eV on Mn.", "The forces are those of the ferromagnetic state that was calculated, at 0 K. Heat that the spins carry is left out, and so is their scattering of phonons. That scattering would lower the lattice's part, above all where the spins are disordered. In our test at 300 K, MnF₂, MnO and MnTe, and NiO and Fe₂O₃ with a U, came out at 0.7 to 1.4 times their measured conductivities, but Cr₂O₃ at 3.4 times.", "The strongest bonds set the cubic forces' share, which says little of a loosely held atom.", "The carriers' medians are weighted by the heat that each mode carries, and that of the free path needn't be the product of the other two. These medians follow whichever modes still carry the heat, so more scattering can raise them.", "The carriers' speed along a direction is only its part that way, and the figures that name no direction are of the mean.", "Branches are counted from the lowest at each wavevector.", "The phonons' mesh has 225 wavevectors, and a listed mode's share of the heat is that of all its equivalent wavevectors together. The modes nearest Γ also stand for the longer waves that the mesh misses, so their shares, and those of the lowest frequencies, depend on the mesh.", "Tunnelling between branches is in the conductivity, and is left out of the shares of the heat and of the medians.", "The grains' walls are taken to scatter every phonon. The values by axis within one grain have the bulk crystal's tunnelling.", "An element's sites are numbered in the order in which the structure lists them.", "The heat capacity and the diffusivity too are the vibrations' alone.", "Wavevectors q are in the reciprocal axes of the conventional cell.", "The remaining notes are on the crystal's structure and ground state.", "In our tests on oxides, the gap in r²SCAN with a U missed measured ones by 0.5 eV on average, and was about as often too wide as too narrow.", "r²SCAN+U can choose the wrong magnetic order, or give one to a crystal that really has none."], "structure": {"cell": {"a": 7.561, "c": 14.253}, "sites": [["Zn", "6c", 0, 0, 0.1269], ["Mn", "18f", 0.0496, 0.2445, 0.6654], ["O", "6c", 0, 0, 0.2641], ["O", "18f", 0.0445, 0.2378, 0.4002], ["O", "18f", 0.0532, 0.2585, 0.9276]], "relaxed_in": "r²SCAN+U (U = 1.7 eV on Mn)", "starting_structure": "a calculated one from the Materials Project"}, "values": {"conductivity_W_per_m_K": 26, "conductivity_by_axis_W_per_m_K": {"a": 34, "b": 34, "c": 11}, "isotopically_pure_conductivity_W_per_m_K": 27, "conductivity_in_100_nm_grains_W_per_m_K": 11, "conductivity_by_axis_within_one_100_nm_grain_W_per_m_K": {"a": 14, "b": 14, "c": 3.5}, "frequency_below_which_heat_is_carried_in_100_nm_grains_cm-1": {"50%": 87, "90%": 257}, "percent_of_heat_by_the_lowest_three_branches_in_100_nm_grains": 70, "lattice_thermal_diffusivity_mm2_per_s": 9.6, "isochoric_heat_capacity_MJ_per_m3_K": 2.72, "heat_carriers": {"median_free_path_nm": 180, "median_speed_km_per_s": 4.1, "median_lifetime_ps": 31, "percent_of_heat_capacity_that_carries_half_the_heat": 0.74}, "heat_carriers_along_the_best_direction": {"median_speed_km_per_s": 3.8, "median_lifetime_ps": 31, "percent_of_heat_capacity_that_carries_half_the_heat": 0.44}, "heat_carriers_along_the_worst_direction": {"median_speed_km_per_s": 3.0, "median_lifetime_ps": 77, "percent_of_heat_capacity_that_carries_half_the_heat": 0.13}, "frequency_below_which_heat_is_carried_cm-1": {"50%": 82, "90%": 139}, "percent_of_heat_by_frequency_cm-1": {"0 to 50": 16, "50 to 100": 68, "100 to 150": 6, "150 to 200": 1, "200 to 250": 3, "250 to 300": 2, "over 300": 3}, "percent_of_heat_by_branch": {"1": 31, "2": 33, "3": 23, "4": 2, "5": 1, "6": 1, "7 to 66": 9}, "modes_that_carry_the_most_heat": [{"branch": 2, "at": "q = (1/5, 0, 0)", "equivalent_wavevectors": 6, "frequency_cm-1": 51, "speed_km_per_s": 4.8, "lifetime_ps": 83, "percent_of_heat": 6.9}, {"branch": 3, "at": "q = (1/5, 0, 0)", "equivalent_wavevectors": 6, "frequency_cm-1": 82, "speed_km_per_s": 7.3, "lifetime_ps": 35, "percent_of_heat": 6.6}, {"branch": 1, "at": "q = (1/5, 0, 0)", "equivalent_wavevectors": 6, "frequency_cm-1": 22, "speed_km_per_s": 2.6, "lifetime_ps": 180, "percent_of_heat": 4.5}, {"branch": 3, "at": "q = (1/5, 0, 1/3)", "equivalent_wavevectors": 6, "frequency_cm-1": 84, "speed_km_per_s": 7.1, "lifetime_ps": 31, "percent_of_heat": 4.5}, {"branch": 2, "at": "q = (1/5, 0, 1/3)", "equivalent_wavevectors": 6, "frequency_cm-1": 53, "speed_km_per_s": 4.7, "lifetime_ps": 71, "percent_of_heat": 4.4}, {"branch": 2, "at": "q = (0, 1/5, 1/3)", "equivalent_wavevectors": 6, "frequency_cm-1": 52, "speed_km_per_s": 4.7, "lifetime_ps": 71, "percent_of_heat": 4.4}, {"branch": 3, "at": "q = (0, 1/5, 1/3)", "equivalent_wavevectors": 6, "frequency_cm-1": 84, "speed_km_per_s": 7.0, "lifetime_ps": 31, "percent_of_heat": 4.2}, {"branch": 1, "at": "q = (1/5, 0, 1/3)", "equivalent_wavevectors": 6, "frequency_cm-1": 38, "speed_km_per_s": 3.4, "lifetime_ps": 78, "percent_of_heat": 2.6}], "heat_capacity_weighted_anharmonic_linewidth_percent_of_frequency": 0.73, "cubic_forces_at_classical_thermal_displacements_percent_of_harmonic": 13, "four_phonon_percent_of_heat_carrying_phonons_scattering": 4, "tunnelling_percent_of_conductivity": 2}, "ground_state": {"method": "r²SCAN+U", "program": "dft", "energy_above_hull_meV_per_atom": 20, "magnetic_order": "ferromagnetic"}, "notes_on_the_results": {"notes": ["The conductivity would be 5% higher without four-phonon scattering, and 1% lower in the relaxation-time approximation.", "Our own correction for the longest sound waves, which phono3py's mesh samples poorly, gives 18% of the conductivity.", "Tunnelling isn't calculated again for the mean values without four-phonon scattering, with one isotope of each element and in grains, but is held at 0.44 W/(m K).", "By the fitted force constants, the lowest optical mode at Γ is 132 cm⁻¹, moving the atoms mostly perpendicular to c, with 73% of its kinetic energy on Zn and 17% on Mn; and the lowest mode of the waves that double the cell, at q = (0, 0, 3/2), is 40 cm⁻¹, moving the atoms mostly perpendicular to c, with 48% of its kinetic energy on Mn, 31% on O (14% on O2 and 14% on O3) and 20% on Zn. Under 40 cm⁻¹ the fit can be off by tens of cm⁻¹, and can hide a weak instability.", "A separate calculation of its harmonic spectrum, by frozen waves, found no imaginary mode at its own wavevectors."]}, "run_times": {"this_property": ["Drawing of randomly displaced supercells: 2 s on 4 vCPUs (Intel Xeon).", "r²SCAN+U single point, 68 runs (spin-polarised): from 13 s (88 atoms, 2 k-points) to 88 s (110 atoms, 9 k-points) on 16 vCPUs (AMD EPYC), summing to 36 min.", "PBEsol+U single point (22 atoms, 50 k-points, spin-polarised): 13 s on 4 vCPUs (AMD EPYC).", "PBEsol+U single point (22 atoms, 162 k-points, spin-polarised): 21 s on 16 vCPUs (Intel Xeon).", "PBEsol+U relaxation (22 atoms, 50 k-points, spin-polarised, 6 steps): 13 s on 16 vCPUs (AMD EPYC).", "PBEsol+U single point with band energies, 3 runs (22 atoms, 162 k-points, spin-polarised): from 13 s (bands at 38 k-points) to 28 s (bands at 83 k-points) on 16 vCPUs (AMD EPYC), summing to 57 s.", "PBEsol+U DFPT permittivity and Born charges with their ground state (22 atoms, 81 k-points, 200-point k-mesh for the field's response in a reduced basis, spin-polarised): 7.4 min on 16 vCPUs (AMD EPYC).", "phono3py and FourPhonon, phonon Boltzmann transport with three-phonon scattering and randomly sampled four-phonon processes, after a fit of force constants to given forces (22 atoms, 225 three-phonon q-points): 4.3 min on 16 vCPUs (AMD EPYC).", "Together these used 13 vCPU-hours."]}}